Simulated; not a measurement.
{"formula": "BaY4Si5O17", "space_group": "P2_1/m", "property": "point defect", "of": {"defect": "O vacancy", "site": ["O", "2a", 0, 0, 0]}, "method": {"name": "HSE06 supercell at one k-point, with the atoms held where r²SCAN left them after a search in PBEsol, and corrected for its size", "program": "VASP 6.6.1, with our DFT code for the band gap and the permittivities, and pydefect 0.10.1 for the correction", "known_error": "Seven anion vacancies' levels were 0.5 eV from measured ones on average."}, "notes": ["The remaining notes are on the crystal's structure and ground state.", "The gap in r²SCAN is typically 20 to 30% too narrow, by our tests."], "caution": "Some of these results are doubtful; see the notes after them.", "structure": {"cell": {"a": 5.542, "b": 19.794, "c": 6.881, "beta": 106.65}, "sites": [["Ba", "2e", 0.2433, 0.25, 0.3107], ["Y", "4f", 0.3011, 0.0389, 0.6182], ["Y", "4f", 0.3523, 0.6584, 0.0185], ["Si", "2e", 0.0644, 0.25, 0.7807], ["Si", "4f", 0.1968, 0.0608, 0.0956], ["Si", "4f", 0.2284, 0.6358, 0.4927], ["O", "2a", 0, 0, 0], ["O", "2e", 0.3559, 0.25, 0.9186], ["O", "2e", 0.8665, 0.25, 0.9142], ["O", "4f", 0.0184, 0.1837, 0.6304], ["O", "4f", 0.0437, 0.1284, 0.1151], ["O", "4f", 0.1031, 0.5635, 0.5188], ["O", "4f", 0.3624, 0.6735, 0.703], ["O", "4f", 0.3696, 0.0732, 0.9412], ["O", "4f", 0.3741, 0.0342, 0.3131], ["O", "4f", 0.4194, 0.6295, 0.3516]], "relaxed_in": "r²SCAN", "starting_structure": "a calculated one from the Materials Project"}, "values": {"host_band_gap_eV": 6.64, "stable_charges": [2, 0], "further_charges_may_be_stable": true, "transition_levels": [{"charges": "+2/0", "above_valence_band_eV": 3.99, "below_conduction_band_eV": 2.65}]}, "ground_state": {"method": "r²SCAN", "program": "our DFT code", "energy_above_hull_meV_per_atom": 0, "magnetic_order": "none"}, "notes_on_the_results": {"notes": ["Charges from +2 to 0 were calculated, in a supercell of 162 atoms whose images lie 10.0 Å apart. There, at one mean-value k-point, away from Γ, VASP relaxed ten defect structures with PBEsol, and then, with r²SCAN, the best at each charge that the defect held. A relaxation stops, often at its first step in the second functional, once it is predicted to gain under 4 meV more in the first or 8 meV in the second, and that gain is counted. One that runs out of steps may have up to 50 meV left. The size correction (after Kumagai and Oba) uses a static permittivity of 8.8 to 10.8 by axis. Of three sites it is on the one that is lowest at a charge of +2, by 2.52 and 3.56 eV in PBEsol. Its other charges were started only there, and on another site its levels may differ. Of the ten sites that O has, only three were calculated.", "VASP then ran HSE06 on three of the defect's structures and on the perfect cell, with the atoms held. Those are the states that were stable in r²SCAN or might become so, and the hybrid hasn't tested any other charge. The valence-band top is the perfect cell's highest level, moved by r²SCAN's step from its k-point to the true top, and the gap of 6.6 eV is HSE06's by our DFT code.", "As the Fermi level rises through the gap, the defect's charge goes from +2 to 0. (+2/0) lies 3.99 eV above the valence-band top and 2.65 eV below the conduction-band bottom. It takes more than one electron at once (negative U), and there the charge +1 lies 1.73 eV higher. No negative state was found to be stable in the gap.", "Counting from the valence-band top, the study from r²SCAN's energies, in the same gap, has (+2/0) at 3.91 eV.", "At a charge of +2, its 2 nearest Si (at first 1.63 Å away) move about 0.9 Å outwards. At a charge of 0, its 2 nearest Si (at first 1.63 Å away) move about 0.35 Å inwards.", "No run was made at a negative charge, since the search stops where PBEsol shows no level of the defect's own for more electrons, so such a state isn't ruled out.", "HSE06 often makes so wide a gap too narrow, by a few tenths of an eV or, in the widest, by over 2 eV, so levels may lie further from one edge or both than is given, and one just inside the true gap may be missed."]}, "run_times": {"this_property": ["Our DFT code, r²SCAN single point (54 atoms, 12 k-points): 11 s on 16 vCPUs (AMD EPYC).", "Our DFT code, HSE06 single point with band energies (54 atoms, 10 k-points, bands at 2 k-points): 4.4 min on 32 vCPUs (AMD EPYC).", "Our DFT code, r²SCAN single point with band energies (54 atoms, 24 k-points, bands at 4 k-points): 20 s on 16 vCPUs (AMD EPYC).", "Our DFT code, r²SCAN DFPT Γ-point phonons, permittivity and Born charges with their ground state (54 atoms, 12 k-points, further k-points of its own for the field's response): 5.2 min on 16 vCPUs (AMD EPYC).", "pydefect, finite-size charge corrections, 10 runs: 2 to 4 s each on 4 vCPUs, summing to 35 s.", "Its runs, timed or not, include those on the perfect crystal, and the semilocal search for the defect's structures."]}}